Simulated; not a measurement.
{"what": "the N 1s and Si 2p XPS lines at a defect", "defect": "interstitial H", "place": "1.5 Å into the amorphous SiO₂ from interface 2, 4H-SiC(11-20) under nitrided SiO₂", "stack": "nitrided SiO₂ on 4H-SiC(11-20)", "series": ["XPS lines: interstitial H in a stack of nitrided SiO₂ on 4H-SiC(11-20), by its depth at interface 2, 4H-SiC(11-20) under nitrided SiO₂"], "model": "The clean cell has 251 atoms and is 10.7 × 10.1 Å in the plane. It repeats 15 Å of 4H-SiC and 12 Å of amorphous SiO₂, with no vacuum. In the plane the 4H-SiC has r²SCAN's lattice constant (a = 3.078 Å). The film is one small, fully bonded network of about 2.3 g/cm³, which stands in for the glass. Each face has seven Si–O and one C–Si bonds to the film, with six threefold N atoms in place of C. The cell is one of 48 networks that were annealed by switching bonds under a model of springs, with four H atoms on chosen sorts of site. The learned potential PET-MAD relaxed the lowest, and r²SCAN chose among eight for a low energy, a clean gap, a small field in the channel and a usual density. The cell was aged until 47 anneals and pushes with PET-MAD proposed nothing that r²SCAN put 0.01 eV lower. r²SCAN then relaxed its atoms and its period. A real interface has many local structures, and this is only one.", "method": "XPS binding energies by ΔSCF in VASP 6.6.1, with plane waves to 420 eV and PAW potentials, in the screened hybrid HSE06, the meta-GGA r²SCAN and the GGA PBEsol, each self-consistent. A binding energy is the total energy with one core electron taken from one atom, less the ground state's, with the atoms held. The valence electrons relax about the hole. The hole is spherical and has no spin, and the other core electrons are frozen, so there are no multiplets, spin–orbit splittings, satellites or widths. The structures were relaxed beforehand in our DFT code's HSE06. The runs have the one k-point (¼, ¼, ¼). The electron leaves the cell, and the hole's periodic images are removed by this study's own solution of Komsa and Pasquarello's model, with the layers' calculated optical permittivities. That leaves a lone hole at its nearest interface, with the thick layer on each side going on for ever, and with any layer of under 8.5 Å between them as it is. No layer has free carriers. The defect has the lowest form that a search found near its site, from starts that were built by rule or proposed by learned potentials. It's named as it was built, and its bonds show what it became. Only a few of the added and near atoms have a hole. Most near ones were picked for a bond to an added atom or for the largest change of their potential in our DFT code, so they aren't typical. Each charge has the spin that a search for lower electronic states found in our DFT code, and keeps it with the hole. Of the charges that stayed at the defect, those given are up to three that HSE06 has lowest as the Fermi level crosses the gap of 4H-SiC, with the one at its top, and the neutral one of a bare O vacancy. None under −4 was tried, and those over +4 only for some impurities and added protons. The defect's own images are removed by that model too, with static permittivities, and its cell is lined up with the clean stack at the far atoms. The PAW files are C, H, N, O and Si_GW. VASP's warning from BRMIX comes once, as a charged cell's run starts from neutral atoms' densities, and is harmless there. Where mixing didn't settle, a run went on by direct minimisation, and any error from FEXCP is that first try's.", "known_errors": "Against measurements, this study's HSE06 values (r²SCAN's at metals) were off on average by 0.32 eV (28.4%) in 55 shifts of atoms at interfaces or defects (with the right sign in 50 of the 51 of 0.3 eV or more), 0.33 eV (12.1%) in 16 shifts between layers (with the right sign in 16 of the 16 of 0.3 eV or more) and 0.42 eV (42% of a typical shift of 1 eV) in 38 lines counted from another element's or from a metal's Fermi level. Our marks are 25% with nine right signs in ten for each of the first two groups, and 0.5 eV for the third. By those, the first misses. Without GeO₂'s values, whose miss led us to change Ge's PAW file, the first group was 0.29 eV (26.6%) off, and the first misses. 49 more measured values have no calculated one. A measured peak's assignment to a bonding is itself often inferred, and some were measured on another shell, as Ga's and Ge's 3d. Of the shifts in the first two groups, Si's 36 were 0.20 eV (10.8%) off. As a test of the frozen core, HSE06's shifts between gas molecules were set against all-electron ΔSCF in PySCF: N 1s was, on average over 5 shifts, 0.07 eV (2%) off; Si 2p was, on average over 5 shifts, 0.26 eV (12%) too large. In r²SCAN, a cell of twice the area moved six shifts in three clean stacks by up to 0.04 eV (4% of a shift of 1 eV), and a 4 × 4 mesh of k-points by up to 0.01. A shift between two layers includes this model's interface dipole. Its error can only be judged from the band offsets, which have the functional's own error too. Over this study's defects the size checks average 0.02, 0.03 and 0.07 eV at charges 0, ±1 and ±2 (about 9, 3 and 6% of the initial-state changes), though far-reaching forms have none. At ±3 and ±4, where few have one, the correction for the defect's images averages 0.4 eV (25%). No higher charge has one, so those are the least sure. ", "conventions": "A shift is positive where the binding energy is higher, and counts from a layer's mean line in the clean stack: Si 2p from that of the 4H-SiC. A mean line is that of the layer's regular inner atoms, with their mean initial state and the mean screening of up to three of them. A shift's initial-state part is that of the core's Kohn–Sham level in the ground state, and its final-state part is the rest, which comes from how the hole is screened. Each binding energy is calculated as a difference from the same line in a gas, and put on an absolute scale by the measured N 1s at 405.56 eV in NH₃ (as given in Huang, J. Chem. Theory Comput., 20, 7990, 2024) and Si 2p at 107.3 eV in SiH₄ (as given in Ozaki, arXiv:1607.05544, 2016). A shift uses no measured value. The valence edge of 4H-SiC is its bulk's, at the layer's middle in the clean stack, in each functional's own bands, and a crystal's includes spin–orbit coupling. Its distance from this cell's last filled level is our DFT code's, with r²SCAN's for PBEsol. A measurement from the Fermi level is higher by that level's height over the edge. An IAO charge is an atom's charge in our DFT code's intrinsic atomic orbitals, in HSE06, without the hole. Atoms keep their numbers in the clean stack. A depth counts from the plane that divides two layers, which an interface's own atoms can lie on either side of. Both interfaces are 4H-SiC(11-20) under nitrided SiO₂. Added atoms follow the last. A change is an atom's binding energy with the defect, less its own in the clean stack. Places in Å count from the defect's centre, with z across the layers. A size check is what a cell of twice the area, relaxed again, would add to a line's initial-state part, going by the potential at that atom in our DFT code's HSE06. The values don't include it.", "mean_lines_of_the_clean_stack": [{"line": "Si 2p", "layer": "4H-SiC", "inner_atoms": 48, "of_which_a_hole_counts_in_the_mean": 1, "shift_eV": "the zero", "Si 2p binding energy from the valence edge of 4H-SiC, eV": {"HSE06": 99.26, "r²SCAN": 99.61, "PBEsol": 99.83}, "standard_deviation_of_their_initial_state_shifts_in_PBEsol_eV": 0.07, "slope_of_the_layer's_initial_state_shifts_along_z_in_PBEsol_eV_per_nm": 0.0, "part of the line that is screening by the other layers, in the continuum model, eV": 0.04}, {"line": "Si 2p", "layer": "amorphous SiO₂", "inner_atoms": 16, "of_which_a_hole_counts_in_the_mean": 3, "shift_eV": {"HSE06": 2.8, "r²SCAN": 2.86, "PBEsol": 2.62}, "Si 2p binding energy from the valence edge of 4H-SiC, eV": {"HSE06": 102.06, "r²SCAN": 102.47, "PBEsol": 102.45}, "standard_deviation_of_their_initial_state_shifts_in_PBEsol_eV": 0.14, "slope_of_the_layer's_initial_state_shifts_along_z_in_PBEsol_eV_per_nm": 0.04, "part of the line that is screening by the other layers, in the continuum model, eV": -0.16}], "the_same_atoms_in_the_clean_stack": [{"atom": "N16", "place": "0.9 Å into the 4H-SiC from interface 2", "bonds_angstrom": {"Si9": 1.737, "Si29": 1.763, "Si15": 1.764}, "bond_angles_degrees": [112, 117, 119], "iao_charge": -1.08, "N 1s binding energy from the valence edge of 4H-SiC, eV": {"HSE06": 396.04, "r²SCAN": 396.41, "PBEsol": 396.75}}, {"atom": "Si176", "place": "0.7 Å into the amorphous SiO₂ from interface 2", "bonds_angstrom": {"O193": 1.612, "O213": 1.642, "O223": 1.648, "C8": 1.91}, "iao_charge": 1.65, "Si 2p shift, eV": {"HSE06": 1.95, "r²SCAN": 1.99, "PBEsol": 1.82}, "parts_of_PBEsol's_shift_eV": {"initial_state": 0.96, "final_state": 0.86}}, {"atom": "Si1", "place": "0.7 Å into the 4H-SiC from interface 2", "bonds_angstrom": {"H164": 1.473, "N2": 1.775, "C20": 1.902, "C8": 1.927}, "iao_charge": 1.02, "Si 2p shift, eV": {"HSE06": 0.46, "r²SCAN": 0.47, "PBEsol": 0.42}, "parts_of_PBEsol's_shift_eV": {"initial_state": 0.09, "final_state": 0.33}}], "with_the_defect": [{"charge": "+1", "net_spin_moment_mu_B": 0, "Fermi levels at which our DFT code's HSE06 has it lowest of the charges that stayed at the defect, in eV over the valence edge of 4H-SiC where that layer comes nearest, in a gap of 3.13 eV": [0.0, 2.57], "place": "at interface 2", "new_bonds_angstrom": {"N16–H252": 1.03}, "atoms_with_a_hole": [{"atom": "N16", "which": "bonded to the added H", "place": "0.8 Å into the 4H-SiC from interface 2", "bonds_angstrom": {"H252": 1.026, "Si9": 1.832, "Si29": 1.886, "Si15": 1.903}, "iao_charge": -0.89, "N 1s binding energy from the valence edge of 4H-SiC, eV": {"HSE06": 398.94, "r²SCAN": 399.3, "PBEsol": 399.44}, "change_eV": {"HSE06": 2.91, "r²SCAN": 2.88, "PBEsol": 2.69}, "parts_of_PBEsol's_change_eV": {"initial_state": 2.47, "final_state": 0.22}, "size_check_eV": 0.0}, {"atom": "Si176", "which": "4.6 Å from the defect's centre", "place": "0.8 Å into the amorphous SiO₂ from interface 2", "bonds_angstrom": {"O193": 1.602, "O213": 1.641, "O223": 1.66, "C8": 1.91}, "iao_charge": 1.66, "Si 2p shift, eV": {"HSE06": 2.42, "r²SCAN": 2.45, "PBEsol": 2.24}, "parts_of_PBEsol's_shift_eV": {"initial_state": 1.39, "final_state": 0.85}, "change_eV": {"HSE06": 0.47, "r²SCAN": 0.46, "PBEsol": 0.42}, "parts_of_PBEsol's_change_eV": {"initial_state": 0.43, "final_state": -0.01}, "size_check_eV": 0.02}, {"atom": "Si1", "which": "3.4 Å from the defect's centre", "place": "0.7 Å into the 4H-SiC from interface 2", "bonds_angstrom": {"H164": 1.477, "N2": 1.771, "C20": 1.905, "C8": 1.922}, "iao_charge": 1.02, "Si 2p shift, eV": {"HSE06": 0.99, "r²SCAN": 1.0, "PBEsol": 0.89}, "parts_of_PBEsol's_shift_eV": {"initial_state": 0.59, "final_state": 0.3}, "change_eV": {"HSE06": 0.53, "r²SCAN": 0.52, "PBEsol": 0.48}, "parts_of_PBEsol's_change_eV": {"initial_state": 0.49, "final_state": -0.01}, "size_check_eV": -0.02}], "near_atoms_angstrom": {"H252": [0.0, 0.0, 0.0], "N16": [-0.47, -0.3, 0.86], "O207": [0.6, -2.16, -0.57], "Si15": [-0.33, -2.2, 0.76], "Si9": [-2.17, 0.39, 0.83], "Si29": [0.61, 0.31, 2.28], "H164": [2.51, 0.08, -0.55], "O210": [0.96, 2.55, -0.74], "O197": [0.01, -0.77, -2.78], "O223": [-2.98, -0.06, -0.51], "C30": [0.59, 2.17, 2.16], "Si179": [0.34, -2.23, -2.17], "N10": [-2.15, 2.12, 0.94], "C20": [2.36, -0.38, 2.17], "Si1": [3.27, 0.39, 0.68], "Si11": [1.61, 2.89, 0.72], "C14": [-2.05, -2.9, 0.74], "Si176": [-4.54, 0.46, -0.73]}, "PBEsol's initial-state changes of the near atoms' lines, with no hole, eV": {"N16 1s": 2.47, "O207 1s": 0.79, "Si15 2p": 1.02, "Si9 2p": 0.87, "Si29 2p": 0.87, "O210 1s": 0.52, "O197 1s": 0.54, "O223 1s": 0.68, "C30 1s": 0.55, "Si179 2p": 0.55, "N10 1s": 0.6, "C20 1s": 0.58, "Si1 2p": 0.49, "Si11 2p": 0.44, "C14 1s": 0.64}}, {"charge": "−1", "net_spin_moment_mu_B": 0, "Fermi levels at which our DFT code's HSE06 has it lowest of the charges that stayed at the defect, in eV over the valence edge of 4H-SiC where that layer comes nearest, in a gap of 3.13 eV": [2.58, 3.13], "place": "2.4 Å into the amorphous SiO₂ from interface 2", "new_bonds_angstrom": {"Si176–H252": 1.43}, "broken_bonds_angstrom": {"C8–Si176": 3.38}, "atoms_with_a_hole": [{"atom": "N16", "which": "4.4 Å from the defect's centre", "place": "1.0 Å into the 4H-SiC from interface 2", "bonds_angstrom": {"Si9": 1.732, "Si29": 1.751, "Si15": 1.754}, "bond_angles_degrees": [113, 117, 118], "iao_charge": -1.09, "N 1s binding energy from the valence edge of 4H-SiC, eV": {"HSE06": 395.53, "r²SCAN": 395.91, "PBEsol": 396.3}, "change_eV": {"HSE06": -0.51, "r²SCAN": -0.5, "PBEsol": -0.46}, "parts_of_PBEsol's_change_eV": {"initial_state": -0.51, "final_state": 0.05}}, {"atom": "Si176", "which": "bonded to the added H", "place": "1.5 Å into the amorphous SiO₂ from interface 2", "bonds_angstrom": {"H252": 1.434, "O193": 1.608, "O213": 1.63, "O223": 1.631}, "iao_charge": 1.61, "Si 2p shift, eV": {"HSE06": 1.33, "r²SCAN": 1.39, "PBEsol": 1.24}, "parts_of_PBEsol's_shift_eV": {"initial_state": 0.08, "final_state": 1.16}, "change_eV": {"HSE06": -0.62, "r²SCAN": -0.6, "PBEsol": -0.58}, "parts_of_PBEsol's_change_eV": {"initial_state": -0.88, "final_state": 0.3}}, {"atom": "Si1", "which": "5.7 Å from the defect's centre", "place": "0.7 Å into the 4H-SiC from interface 2", "bonds_angstrom": {"H164": 1.48, "N2": 1.807, "C8": 1.817, "C20": 1.923}, "iao_charge": 1.03, "Si 2p shift, eV": {"HSE06": -0.54, "r²SCAN": -0.5, "PBEsol": -0.49}, "parts_of_PBEsol's_shift_eV": {"initial_state": -0.8, "final_state": 0.31}, "change_eV": {"HSE06": -1.0, "r²SCAN": -0.98, "PBEsol": -0.9}, "parts_of_PBEsol's_change_eV": {"initial_state": -0.89, "final_state": -0.01}}], "near_atoms_angstrom": {"H252": [0.0, 0.0, 0.0], "Si176": [-1.01, -0.37, 0.95], "Si189": [0.99, 1.1, -1.69], "O237": [1.86, 1.3, -0.34], "O202": [-0.55, 1.64, -1.51], "O223": [-0.17, -1.37, 1.93], "O193": [-2.19, -1.03, 0.09], "O225": [1.19, -0.47, -2.07], "O213": [-1.55, 0.93, 1.78], "O197": [2.65, -1.95, -0.35], "Si166": [2.48, -1.44, -1.88], "Si9": [0.59, -0.95, 3.3], "Si173": [-0.94, 3.19, -1.1], "N10": [0.55, 0.8, 3.4], "Si3": [-1.06, 1.5, 3.23], "Si168": [3.26, 1.93, 0.2], "Si177": [-3.51, -1.36, -0.72], "N16": [2.17, -1.64, 3.43], "Si1": [-4.72, -0.96, 3.14]}, "PBEsol's initial-state changes of the near atoms' lines, with no hole, eV": {"Si176 2p": -0.88, "Si189 2p": -0.16, "O237 1s": -0.18, "O202 1s": -0.27, "O223 1s": -0.52, "O193 1s": -0.51, "O225 1s": -0.21, "O213 1s": -0.38, "O197 1s": -0.12, "Si166 2p": -0.14, "Si9 2p": -0.52, "Si173 2p": -0.22, "N10 1s": -0.42, "Si3 2p": -0.37, "Si168 2p": -0.14, "Si177 2p": -0.25}}], "agreement_of_the_functionals_on_the_changes": {"margin": 0.1, "all methods": {"on_each_atom's_sign": {"agree": 6, "disagree": 0}, "on_each_pair's_order": {"agree": 13, "disagree": 0, "too_close_to_tell": 2}}, "r²SCAN against HSE06": {"on_each_atom's_sign": {"agree": 6, "disagree": 0}, "on_each_pair's_order": {"agree": 13, "disagree": 0, "too_close_to_tell": 2}, "mean_difference": 0.0, "mean_absolute_difference_as_percent_of_the_mean_size": 1.7, "mean_absolute_difference_in_changes_between_atoms_as_percent_of_their_mean_size": 1.5}, "PBEsol against HSE06": {"on_each_atom's_sign": {"agree": 6, "disagree": 0}, "on_each_pair's_order": {"agree": 14, "disagree": 0, "too_close_to_tell": 1}, "mean_difference": -0.0217, "mean_absolute_difference_as_percent_of_the_mean_size": 8.4, "mean_absolute_difference_in_changes_between_atoms_as_percent_of_their_mean_size": 8.3}}, "median minutes for one hole on 32 CPUs, with each functional starting from the last one's orbitals": {"PBEsol": 2.3, "r²SCAN": 3.4, "HSE06": 13.8}, "run_times": ["single points of the ground state in VASP, in PBEsol, then r²SCAN, then HSE06, 3 runs (251 to 252 atoms): 1,236 to 1,820 s each on 32 vCPUs (AMD EPYC, Intel Xeon).", "single points with a core hole in VASP, in PBEsol, then r²SCAN, then HSE06, 13 runs (251 to 252 atoms): 838 to 1,898 s each on 32 vCPUs (AMD EPYC, Intel Xeon)."]}